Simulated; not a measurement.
{"formula": "Co8O2(AsO6)(AsO4)2", "space_group": "C2/m", "property": "magnetic ground state among collinear orders", "method": {"name": "r²SCAN+U (U = 2.3 eV on Co)", "program": "dft", "known_error": "On oxides and halides with a U in our tests, it told rightly whether a magnet has a net moment or is an antiferromagnet in 158 of 184, missed measured ordered moments by 0.3 μB on average, and gave an order to 10 of 11 that really have none. Its competing phases and elements may have used any of our builds. Put on one zero, their energies agreed within 0.13 meV per atom in nine of ten, but about one magnetic run in fifty ended in another state."}, "notes": ["The moments are spins alone, and a site's is that within a sphere whose radius is about 0.4 of its atom's shortest bond.", "A label such as Co1 counts that element's sites, in the structure's order.", "In our tests on oxides, the gap in r²SCAN with a U missed measured ones by 0.5 eV on average, and was about as often too wide as too narrow."], "caution": "Some of these results are doubtful; see the notes after them.", "values": {"magnetic_order": "antiferromagnetic", "kind_of_order_is_decided_in_this_method": false, "net_moment_μB_per_formula_unit": 0.0, "site_moments_μB": {"Co1": [2.6, -2.6], "Co2": [2.47, -2.47], "Co3": [2.63, -2.63], "O3": [0.07, -0.07], "O5": [0.07, -0.07]}, "list_of_orders": [{"order": "spins opposed in none of the Co3–Co3 pairs at 2.90 Å, all of the Co1–Co3 pairs at 2.95 Å, none of the Co2–Co3 pairs at 2.99 Å, all of the Co1–Co3 pairs at 4.13 Å, all at 4.19 Å, all at 4.29 Å and all of the Co2–Co3 pairs at 4.69 Å", "energy_meV_per_magnetic_atom": -32}, {"order": "the ground state's order (spins opposed in none of the Co3–Co3 pairs at 2.90 Å, all of the Co1–Co3 pairs at 2.95 Å, all of the Co2–Co3 pairs at 2.99 Å, all of the Co1–Co3 pairs at 4.13 Å, all at 4.19 Å, all at 4.29 Å and none of the Co2–Co3 pairs at 4.69 Å)", "energy_meV_per_magnetic_atom": -32}, {"order": "spins opposed in none of the Co3–Co3 pairs at 2.90 Å, all of the Co1–Co3 pairs at 2.95 Å, none of the Co2–Co3 pairs at 2.99 Å, all of the Co1–Co3 pairs at 4.13 Å, all at 4.19 Å, all at 4.29 Å and none of the Co2–Co3 pairs at 4.69 Å", "energy_meV_per_magnetic_atom": -30}, {"order": "parallel spins", "energy_meV_per_magnetic_atom": 0}]}, "structure": {"cell": {"a": 10.475, "b": 6.066, "c": 9.877, "beta": 111.35}, "sites": [["Co", "4e", 0.25, 0.25, 0], ["Co", "4i", 0.2518, 0, 0.2666], ["Co", "8j", 0.006, 0.2616, 0.2552], ["As", "2a", 0, 0, 0], ["As", "4i", 0.1887, 0, 0.5779], ["O", "4i", 0.1086, 0, 0.8887], ["O", "4i", 0.1251, 0, 0.3901], ["O", "4i", 0.3618, 0, 0.6287], ["O", "4i", 0.3681, 0, 0.1391], ["O", "8j", 0.1128, 0.2071, 0.1198], ["O", "8j", 0.1322, 0.2306, 0.6333]], "relaxed_in": "r²SCAN+U (U = 2.3 eV on Co)", "starting_structure": "a calculated one from the Materials Project"}, "ground_state": {"method": "r²SCAN+U", "program": "dft", "energy_above_hull_meV_per_atom": 48}, "notes_on_the_results": {"notes": ["By their coarse meshes of k-points, the list's energies can be several meV off.", "The magnetic order is undecided, since the lowest states are too close to rank with confidence. One of them has a net moment of 1.0 μB per formula unit, and the values are for another. Spins are parallel out to 2.89 Å, and opposed in all of the Co1–Co3 pairs at 2.94 Å and in all of the Co2–Co3 pairs at 2.99 Å. The pairs that O bridges at over 140° are Co–O–Co at 4.17 to 4.27 Å (162 to 170°), all opposed.", "This is the lowest state found from 57 collinear starts. The list's distances and energies, per Co, are from rougher runs with fewer k-points, on the structure relaxed from parallel spins. With the two compared states relaxed and with the full k-points, this state lies 40 meV per Co below parallel spins. The list leaves out further states, from −30 up.", "The electrons with a U may settle in several states, and this is the lowest that a search found in this cell. A run that starts from free atoms' orbitals, with high parallel spins, ends instead in another metallic state. That lies 2 meV per atom above the lowest state that a search of the orbitals finds, with both on a starting guess that a learned potential had relaxed and DFT hadn't."]}}